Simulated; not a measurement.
{"formula": "K5AuP2", "space_group": "P6_3/mmc", "property": "point defect", "of": {"defect": "Au on K's site", "site": ["K", "4e", 0, 0, 0.1466]}, "method": {"name": "r²SCAN+rVV10 supercell at one k-point, searched from several starting structures in PBEsol, corrected for its size, and set against HSE06's band edges", "program": "VASP 6.6.1, with our DFT code for the band edges and the permittivity, and pydefect 0.10.1 for the correction"}, "notes": ["Charges from +2 to −4 were calculated, in a supercell of 48 atoms whose images lie 9.7 Å apart. There, at one mean-value k-point, away from Γ, VASP relaxed 28 defect structures with PBEsol, and then, with r²SCAN+rVV10, the best at each charge that the defect held. A relaxation stops, often at its first step in the second functional, once it is predicted to gain under 4 meV more in the first or 8 meV in the second, and that gain is counted. One that runs out of steps may have up to 50 meV left. The size correction (after Kumagai and Oba) uses a static permittivity of 7.5 to 19.8 by axis. Of two sites it is on the one that is lowest at a charge of 0, by 1.58 eV in PBEsol. Its other charges were started only there, and on another site its levels may differ.", "An electron that might trap itself beside it wasn't sought. Only the nearest neighbours are listed, so longer bonds may be left out."], "caution": "Some of these results are doubtful; see the notes after them.", "values": {"stable_charges": null, "transition_levels": null, "formation_energy_with_fermi_level_at_valence_band_top_eV": null, "formation_energy_with_fermi_level_in_mid_gap_eV": null}, "structure": {"cell": {"a": 5.597, "c": 18.645}, "sites": [["K", "2c", "1/3", "2/3", 0.25], ["K", "4e", 0, 0, 0.1466], ["K", "4f", "1/3", "2/3", 0.049], ["Au", "2d", "1/3", "2/3", 0.75], ["P", "4f", "1/3", "2/3", 0.6221]], "relaxed_in": "r²SCAN+rVV10", "starting_structure": "a measured one from the Crystallography Open Database"}, "ground_state": {"method": "r²SCAN+rVV10", "program": "our DFT code", "energy_above_hull_meV_per_atom": 0, "magnetic_order": "none"}, "notes_on_the_results": {"notes": ["The band edges are HSE06's, by our DFT code, 1.2 eV apart. Aligned by the mean electrostatic potential, HSE06's valence-band top lies 0.28 eV below r²SCAN+rVV10's, and its conduction-band bottom 0.13 eV above r²SCAN+rVV10's, whose gap is 0.83 eV with the supercell's settings. These values leave out spin–orbit coupling, which hardly changes the ground state's gap. Unless it is said below, a deep level stays put while those edges move, so its depth changes by that edge's shift.", "The defect's levels aren't settled, since the search for a trapped hole found only one that has at most a quarter of its orbital on any one atom, and whose depth this method can't give.", "What follows is what came out all the same, and none of it is settled. The states that are counted give no level in the gap.", "At a charge of 0, it has 2 P at 2.44 Å, 6 K at 3.08 to 3.96 Å and 2 Au at 3.76 Å, where K had 3 P at 3.26 Å, 7 K at 3.71 to 3.86 Å and 3 Au at 3.76 Å (of which 1 K is now 3.98 Å away, 1 Au is now 4.52 Å away and 1 P is now 4.56 Å away), and lies 0.7 Å off the site, and 2 K atoms have moved 0.7 to 0.8 Å towards the defect's site.", "At a charge of −2 it can rearrange, but the best such structure that was found misses being stable by 0.18 eV where it comes nearest: it has 7 K at 3.21 to 3.40 Å and 3 P at 3.66 to 3.82 Å, where K had 3 P at 3.26 Å, 7 K at 3.71 to 3.86 Å and 3 Au at 3.76 Å (of which 4 K are now 3.99 to 5.85 Å away and 3 Au are now 5.22 to 5.36 Å away), and lies 1.9 Å off the site, and 3 K atoms have moved 0.8 to 1.0 Å towards the defect's site.", "Formation energy, not settled: 0.92 eV with the Fermi level in mid-gap (0.92 eV at the valence-band top and 0.92 eV at the conduction-band bottom), under the conditions of growth that favour the defect most, with chemical potentials, counted from the elements at 0 K, of −0.71 eV for Au and 0.00 eV for K, in equilibrium with solid K₂AuP from the Materials Project. Under the conditions that favour it least, it costs 0.32 eV more.", "It didn't settle on every site, so a lower one may have been missed. Where Au has a partly filled d or f shell, its levels are less sure, since r²SCAN misplaces such a shell.", "These further numbers aren't settled. At a charge of +1 the search for a trapped hole found one that is bound by 0.20 eV, but only 21% of it lies on its leading atom. The distortion that traps the hole costs 0.22 eV, so that its light would peak at 0.80 eV.", "The remaining notes are on the crystal's structure and ground state.", "At its size, the gap in r²SCAN+rVV10 is typically 20 to 40% too narrow, by our tests, and can be under half the real one."], "on_the_method": {"known_error": "This sort of defect wasn't checked systematically, but donors' levels deeper than 0.1 eV were 0.4 eV from measured ones on average, and anion vacancies' 0.6 eV; formation energies were 0.5 eV off for Schottky and Frenkel pairs, nearly all in halides, and a like calculation of neutral oxygen vacancies was 0.8 eV off."}}, "run_times": {"this_property": ["Our DFT code, r²SCAN single point, 2 runs (16 atoms): 14 s (32 k-points) and 22 s (98 k-points) on 4 vCPUs (AMD EPYC).", "Our DFT code, r²SCAN single point with band energies (16 atoms, 72 k-points, bands at 47 k-points): 10 s on 16 vCPUs (AMD EPYC).", "Our DFT code, r²SCAN single point with band energies (16 atoms, 72 k-points, bands at 8 k-points): 22 s on 4 vCPUs (AMD EPYC).", "Our DFT code, HSE06 single point with band energies (16 atoms, 50 k-points, bands at 1 k-point): 73 s on 32 vCPUs (AMD EPYC).", "Our DFT code, r²SCAN single point with band energies (16 atoms, 54 k-points, bands at 4 k-points): 12 s on 4 vCPUs (AMD EPYC).", "Our DFT code, r²SCAN DFPT Γ-point phonons, permittivity and Born charges with their ground state (16 atoms, 72 k-points, further k-points of its own for the field's response): 91 s on 16 vCPUs (AMD EPYC).", "Our DFT code, r²SCAN DFPT Γ-point phonons with their ground state (16 atoms, 243 k-points): 1.7 min on 16 vCPUs (AMD EPYC).", "pydefect, finite-size charge corrections, 40 runs: 2 to 6 s each on 4 vCPUs, summing to 1.9 min.", "Its runs, timed or not, include those on the perfect crystal, and any on an element, but not those behind its hull of competing phases."]}}